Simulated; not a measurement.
{"fragment": "Ru(CH2CHCHCH2)(CO)", "formula": "RuC5H6O", "face": "Ru(0001)", "about": "Part of a network of reactions for the thermal atomic layer deposition of Ru on itself. The slab was cut from the crystal at rev-vdW-DF2's lattice (a = 2.711, c = 4.276 Å), and is 6.4 Å thick, with its lowest 50% of atoms held. In rev-vdW-DF2's tests of this slab with Cl, CO and an adatom, a finer k-mesh than the energies' moved an energy of adsorption by up to 0.01 eV (0.5%), a wider cell (where the site was the same) by 0.01 eV (0.6%), and more held layers by 0.07 eV (3.3%), where the percentages are of those energies' mean size.", "method": "Plane-wave PAW DFT. rev-vdW-DF2 made the structures and vibrations, from starts that learned potentials proposed, and r²SCAN+rVV10, optB88-vdW and RPBE are single points on those structures. optB88-vdW is close kin to rev-vdW-DF2, so their agreement shows little, and RPBE has no dispersion, so it binds large fragments too weakly. A star marks what is adsorbed. Each fragment is alone in its cell on a clean face, where a film that grows is crowded and rough. Energies are electronic, with no zero-point energy unless they say so. The slab is Ru64, with its lowest 32 atoms held, in a cell of 1.02 nm² by 25 Å, with a dipole correction. Its k-mesh is 2×2 shifted for structures and 3×3 shifted for energies, which are extrapolated from a Gaussian smearing of 0.2 eV. Each energy had a search for lower electronic states. rev-vdW-DF2's also tested for a magnet, and the other methods have spin only where it found one. Free molecules and solids were relaxed in rev-vdW-DF2 too, in cells and meshes of their own, and each method has one cutoff for them and the slab. Atoms count as bonded within 1.22 times the sum of their covalent radii plus 0.1 Å, and hollows of different stacking aren't told apart. Wavenumbers are with the slab held still, so by the reduced mass the stretch of a bond to one of its atoms is too low, by up to about half where that atom is much the lighter.", "search": "The learned potential PET-MAD relaxed 112 starts, which were made by docking it at random sites. It then tried 96 changes to the lowest. Another learned potential relaxed 144 more starts. DFT relaxed 5 of the proposed structures.", "known_errors": ["Against 9 binding energies of H, O and small molecules on Ru, Rh and Ir, derived from measurements, the mean absolute error was 0.33 eV (29% of the mean size) in rev-vdW-DF2, 0.49 (43%) in r²SCAN+rVV10, 0.33 (29%) in optB88-vdW and 0.29 (25%) in RPBE. In rev-vdW-DF2, all of them were too strong. RPBE's error is mostly that of NH₃ and two alkanes, which it binds too weakly or not at all. In rev-vdW-DF2, 7 differences between them of over 0.2 eV (0.61 on average) were 25% off, and 100% had the right sign. So rev-vdW-DF2 missed our pass mark (0.2 eV and 25%, with differences under 50% off and 85% right in sign). Trends between faces are barely tested. No measured case had a halogen, a precursor or a large ligand, or was on Mo or a compound.", "In all 26 whole reactions that were checked against tabulated enthalpies (of metal halides, carbonyls and RuO₄), all four methods put the way from the gaseous precursor to the film too far uphill, by a mean 1.6 to 1.9 eV a molecule (47% to 57% of the mean size). Their spread doesn't show this error, and how it's shared among the steps is unknown.", "A random 75 early fragments were searched again, about three times as hard and from another seed. In rev-vdW-DF2 that found a state over 0.1 eV lower (3% of a mean formation energy) in 6 of them, by at most 0.8 eV. The larger ones among them had had about 50 to 65 starts on PET-MAD, where later ones have 112."], "first_starts_that_became_something_else_on_PET-MAD": {"Ru(CH2C)2(CO)* + 2 H*": 1}, "formation_energy_eV": {"reaction": "Ru(solid) + 5 CH4(g) + H2O(g) → Ru(CH2CHCHCH2)(CO)* + 8 H2(g)", "rev-vdW-DF2": 4.37, "r²SCAN+rVV10": 4.75, "optB88-vdW": 4.32, "RPBE": 6.38, "range": "2.06 eV, 42% of their mean size (0.43 eV without RPBE)", "signs": "agree"}, "in_rev-vdW-DF2": {"bonded": "Ru to 3 Ru; C to 1 Ru (×3); C to 2 Ru; H to 1 Ru", "bonds_to_the_slab_Å": {"Ru1–Ru(s)": [2.37, 2.38, 2.78], "C2–Ru(s)": [2.17], "C5–Ru(s)": [2.4, 2.53], "H6–Ru(s)": [1.99], "C7–Ru(s)": [2.27], "C12–Ru(s)": [1.99]}, "own_bonds_Å": {"C2–C5": 1.45, "C5–H6": 1.14, "C5–C7": 1.44, "Ru1–C9": 2.08, "C7–C9": 1.47, "Ru1–C12": 2.06, "C12–O13": 1.19}, "bader_charge_e": -0.57, "bader_charges_e": {"Ru1": 0.29, "C2": -0.15, "C5": -0.15, "C7": -0.1, "C9": -0.2, "C12": 0.66, "O13": -1.1}, "work_function_eV": {"clean": 5.3, "with_it": 4.76}, "d_band_centre_of_the_bonded_atoms_when_clean_eV": -1.46, "largest_move_of_a_slab_atom_Å": 0.16, "wavenumbers_cm-1": "44 80 84 121 128 146 177 214 264 295 367 390 395 403 469 493 544 604 661 758 858 903 944 975 1021 1061 1124 1170 1289 1363 1380 1413 1741 2502 2884 2964 2964 3003 3052", "poses_and_their_eV_above_it_on_the_structures_mesh": [["Ru to 3 Ru; C to 1 Ru (×3); C to 2 Ru; H to 1 Ru", 0.0], ["Ru to 3 Ru; C to 3 Ru; C to 1 Ru (×2)", 0.09], ["Ru to 3 Ru; C to 3 Ru; O to 1 Ru", 0.28], ["Ru to 3 Ru; C to 1 Ru", 0.31]], "structure_Å": "Ru1 0.00 0.00 1.86; C2 -4.03 -0.81 2.17; H3 -3.27 -1.37 2.72; H4 -5.06 -1.09 2.45; C5 -3.83 0.61 1.98; H6 -4.78 1.24 1.99; C7 -2.66 1.37 2.34; H8 -2.83 2.45 2.47; C9 -1.52 0.79 3.05; H10 -1.76 -0.10 3.65; H11 -0.97 1.54 3.65; C12 1.79 -0.99 2.07; O13 2.28 -1.23 3.13; Ru(s) -1.01 -1.14 0.04; Ru(s) 1.84 -1.07 0.08; Ru(s) 0.47 1.46 0.05; Ru(s) -3.65 -1.07 0.05; Ru(s) -5.00 1.32 0.01; Ru(s) -2.29 1.32 0.10"}, "run_times": ["a search for a fragment's poses with the learned potential PET-MAD (77 atoms): 609 s on 16 vCPUs (AMD EPYC).", "relaxations with a learned potential, and not DFT (77 atoms): 13 s on one shared H100.", "rev-vdW-DF2 relaxation of a slab, 6 runs (64 to 77 atoms): 29 to 335 s each on 16 vCPUs (AMD EPYC).", "rev-vdW-DF2 single point on a slab, with a search for lower electronic states, 4 runs (64 to 77 atoms): 18 to 365 s each on 16 vCPUs (AMD EPYC).", "r²SCAN+rVV10 single point on a slab, with a search for lower electronic states, 2 runs (64 to 77 atoms): 115 to 239 s each on 16 vCPUs (AMD EPYC).", "optB88-vdW single point on a slab, with a search for lower electronic states, 2 runs (64 to 77 atoms): 35 to 94 s each on 16 vCPUs (AMD EPYC).", "RPBE single point on a slab, with a search for lower electronic states, 2 runs (64 to 77 atoms): 31 to 66 s each on 16 vCPUs (AMD EPYC).", "rev-vdW-DF2 force constants of an adsorbate by finite differences in the DFT code, 3 runs (77 atoms): 481 to 632 s each on 16 vCPUs (AMD EPYC)."]}